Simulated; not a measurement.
{"formula": "Ca3(BO3)2", "space_group": "R-3c", "property": "band gap under pressure", "method": {"name": "r²SCAN, from cells of slightly less and more volume with the shape and atoms relaxed, at 0 K", "program": "dft", "known_error": "In our tests of r²SCAN on nine mostly stiff crystals without moments, the gap's dE/d ln V was on average 1.0 eV from the measured one and its dE/dP 7 meV per GPa, though a soft crystal's error per GPa can be many times that."}, "notes": ["The remaining notes are on the crystal's structure and ground state.", "The gap in r²SCAN is typically 20 to 30% too narrow, by our tests."], "caution": "The crystal's structure or ground state is in some doubt; see the notes after the results.", "values": {"gap_slope_with_pressure_meV_per_GPa": 72.1, "gap_slope_with_log_volume_eV": -6.23, "least_direct_gap_slope_with_log_volume_eV": -6.59, "hydrostatic_bulk_modulus_GPa": 86.4}, "structure": {"cell": {"a": 8.624, "c": 11.775}, "sites": [["Ca", "18e", 0.3586, 0, 0.25], ["B", "12c", 0, 0, 0.1175], ["O", "36f", 0.0131, 0.1663, 0.3849]], "relaxed_in": "r²SCAN", "starting_structure": "a measured one from the Crystallography Open Database"}, "ground_state": {"method": "r²SCAN", "program": "dft", "energy_above_hull_meV_per_atom": 0, "band_gap_eV": 5.67, "magnetic_order": "none"}, "notes_on_the_results": {"notes": ["With 2% less and more volume (steps of 0.02 in ln V), and the shape and atoms relaxed, the pressure changes by +1.81 and −1.64 GPa, which is a bulk modulus of 86.4 GPa. Each 1% of volume changes a by 0.16% and c by 0.68%.", "The r²SCAN gap changes by +122 meV when squeezed and by −127 meV when stretched, so dE/d ln V is −6.23 eV and dE/dP is 72.1 meV per GPa.", "The least direct gap changes by +130 meV when squeezed and by −133 meV when stretched, so its dE/d ln V is −6.59 eV and its dE/dP is 76.3 meV per GPa.", "The remaining notes are on the crystal's structure and ground state.", "Learned potentials relaxed some other structures of this formula and put them higher, and DFT didn't calculate them, so one may still be lower."]}, "run_times": {"this_property": ["r²SCAN relaxation in a fixed cell, 5 runs (22 atoms, 175 k-points): from 9 s (1 step) to 35 s (5 steps) on 16 vCPUs, summing to 1.7 min.", "r²SCAN single point with band energies, 3 runs (22 atoms, 50 k-points): from 9 s (bands at 26 k-points) to 14 s (bands at 29 k-points) on 4 vCPUs, summing to 33 s.", "Together these used 30 vCPU-minutes."]}}